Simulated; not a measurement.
{"material": "LiSr2Ge3", "space_group": "Fddd (70)", "method": "Plane-wave PAW DFT in our DFT code, on a perfect, fully ordered crystal, which may really be disordered, or stable only at another pressure or temperature. The main method, r²SCAN, relaxed it at 0 K within its space group, and searched its primitive cell for a lower electronic or magnetic state. Its Fermi surface is in r²SCAN, PBEsol, LAK (the meta-GGA of Lebeda, Aschebrock and Kümmel), HSE06 and r²SCAN with spin–orbit coupling, all from that structure and any moments, with no further search. Spin–orbit coupling is left out unless it's named. The interpolated bands were cut into sheets at a row of energies, for a thermal mean at 295 K, and Chambers's formula was summed over the electrons' semiclassical orbits on them, without magnetic breakdown. Except in any section on phonons, the scattering isn't calculated. Every state is assumed to have either the same mean free path λ or the same relaxation time, whose size then cancels from the weak-field Hall coefficient.", "definitions": "The Hall tensor R is that of E = (R B) × J, and is negative for electrons. Its mean is a third of its trace. The Hall density is 1/|eR|, from that mean, and counts the carriers only for a single round pocket. ρλ is the resistivity times an equal path, and its mean is that of the mean conductivity. The Hall mobility is the size of the mean R over the mean resistivity, so in an anisotropic metal it mixes directions. It's left out where the anisotropy is extreme, or puts it above the mobility for every choice of axes. The ballistic conductance is per area of the named plane. x lies along a, y in the plane of a and b, and z at right angles to both.", "tests": "Our tests, as shares of a Hall tensor's largest component (or of 0.5e-10 m³/C, if that is more), for assumed scattering: in the main method, finer meshes and sheets moved about 4,000 metals' tensors at 0 K by a median 0.3%, about one in 100 by over 10%, and the worst by 56%. Our own sum over the triangles stands in for the orbits where the usual sheets failed, where ρλ differs over tenfold between directions, or where the tensors at 0 and 295 K lie very far apart. In PBEsol, VASP with BoltzTraP2 repeated 131 cells of up to 8 atoms within a median 2.5% for equal paths and 5% for equal times, though a tenth were over about 20% off, and the worst 73%. The finer settings moved the mean transverse magnetoresistance at 100 T nm by a median 0.3% of itself and up to 20%, where it's over 0.001%. HSE06's k-mesh is twice as coarse as the others', and neither it nor the phonons' meshes were tested.", "lab_check": "Our Hall coefficients missed their lab check, which was fixed beforehand for equal paths. In 15 nonmagnetic compounds at room temperature, two of them silicides and none an aluminide, the main method's differed from the measured ones by a median 59%, with one sign wrong, and 5 of 14 elements' signs were wrong too. For equal times the compounds' differed by 57%, with no sign wrong. With the phonons' own scattering they differed by 39%, with no sign wrong, in the 14 that gave a value. Most of the measurements are of films or were read off figures, and three doubtful ones were left out. Other studies of three of our worst misses, which we looked for only afterwards, differ from those used by up to tenfold and lie nearer to ours, so these figures may overstate our errors up to twofold.", "doubts": ["Some of these results are doubtful; see the notes after them."], "with_the_phonons'_scattering": "Its phonons weren't calculated, so its stability is unchecked too.", "Hall_coefficient_at_295_K_for_assumed_scattering_1e-10_m3_C": {"r²SCAN": {"equal_mean_free_paths": {"field along a": 126.0, "field along b": 69.0, "field along c": -134.0, "mean": 20.2}, "equal_relaxation_times": {"field along a": 114.0, "field along b": 83.1, "field along c": -134.0, "mean": 21.3}}, "PBEsol": {"equal_mean_free_paths": {"field along a": 67.4, "field along b": 41.2, "field along c": -68.5, "mean": 13.4}, "equal_relaxation_times": {"field along a": 62.1, "field along b": 61.7, "field along c": -58.6, "mean": 21.7}}, "LAK": {"equal_mean_free_paths": {"field along a": 125.0, "field along b": 69.8, "field along c": -139.0, "mean": 18.7}, "equal_relaxation_times": {"field along a": 119.0, "field along b": 87.1, "field along c": -135.0, "mean": 23.6}}, "HSE06": {"equal_mean_free_paths": {"field along a": 115.0, "field along b": 61.3, "field along c": -134.0, "mean": 14.1}, "equal_relaxation_times": {"field along a": 100.0, "field along b": 70.6, "field along c": -137.0, "mean": 11.1}}, "r²SCAN with spin–orbit coupling": {"equal_mean_free_paths": {"field along a": 128.0, "field along b": 71.4, "field along c": -136.0, "mean": 21.3}, "equal_relaxation_times": {"field along a": 117.0, "field along b": 89.3, "field along c": -133.0, "mean": 24.2}}}, "its_mean_for_equal_paths": {"sign": "All 5 methods with a value have it positive, though they share that assumption.", "range_across_methods_1e-10_m3_C": 7.9, "as_percent_of_their_mean_size": 45.0}, "from_that_mean": {"r²SCAN": {"sign": "as of holes", "Hall_density_1e22_per_cm3": 0.309, "Hall_density_per_atom": 0.077, "Hall_mobility_for_each_nm_of_path_cm2_V_s": 1.19}, "PBEsol": {"sign": "as of holes", "Hall_density_1e22_per_cm3": 0.467, "Hall_density_per_atom": 0.116, "Hall_mobility_for_each_nm_of_path_cm2_V_s": 1.2}, "LAK": {"sign": "as of holes", "Hall_density_1e22_per_cm3": 0.334, "Hall_density_per_atom": 0.0835, "Hall_mobility_for_each_nm_of_path_cm2_V_s": 1.07}, "HSE06": {"sign": "as of holes", "Hall_density_1e22_per_cm3": 0.442, "Hall_density_per_atom": 0.11, "Hall_mobility_for_each_nm_of_path_cm2_V_s": 0.88}, "r²SCAN with spin–orbit coupling": {"sign": "as of holes", "Hall_density_1e22_per_cm3": 0.293, "Hall_density_per_atom": 0.0731, "Hall_mobility_for_each_nm_of_path_cm2_V_s": 1.24}}, "by_band_in_r²SCAN_for_equal_paths": {"about": "The bands near the Fermi level, upwards in energy, but for those with next to no part. Two that a screw axis sticks together on a face of the zone count as one.", "bands": [{"percent_of_the_conductivity": 48.0, "part_of_the_mean_Hall_coefficient_1e-10_m3_C": 124.0}, {"percent_of_the_conductivity": 49.9, "part_of_the_mean_Hall_coefficient_1e-10_m3_C": -96.6}, {"percent_of_the_conductivity": 2.1, "part_of_the_mean_Hall_coefficient_1e-10_m3_C": -7.43}, {"percent_of_the_conductivity": 0.1, "part_of_the_mean_Hall_coefficient_1e-10_m3_C": -0.168}, {"percent_of_the_conductivity": 0.0, "part_of_the_mean_Hall_coefficient_1e-10_m3_C": -0.042}]}, "magnetoresistance": {"about": "The rise of the resistivity in a field, in % and to no finer than 0.001, for equal paths. It depends only on the field times the path. A mean is over fields and currents along x, y and z. These values have no lab check.", "transverse_mean": {"r²SCAN": {"100 T nm": 3.5, "1000 T nm": 130.0}, "PBEsol": {"100 T nm": 3.2, "1000 T nm": 97.0}, "LAK": {"100 T nm": 3.5, "1000 T nm": 130.0}, "HSE06": {"100 T nm": 3.3, "1000 T nm": 130.0}, "r²SCAN with spin–orbit coupling": {"100 T nm": 3.3, "1000 T nm": 130.0}}, "longitudinal_mean": {"r²SCAN": {"100 T nm": 1.4, "1000 T nm": 15.0}, "PBEsol": {"100 T nm": 1.2, "1000 T nm": 19.0}, "LAK": {"100 T nm": 1.4, "1000 T nm": 15.0}, "HSE06": {"100 T nm": 1.3, "1000 T nm": 16.0}, "r²SCAN with spin–orbit coupling": {"100 T nm": 1.2, "1000 T nm": 15.0}}, "in_r²SCAN_at_100_T_nm": {"field along x": {"current along x": 1.1, "current along y": 2.7, "current along z": 3.7}, "field along y": {"current along x": 2.0, "current along y": 1.1, "current along z": 3.6}, "field along z": {"current along x": 4.1, "current along y": 4.6, "current along z": 1.8}}}, "Fermi_surface": {"r²SCAN": {"rho_lambda_1e-16_ohm_m2": {"along a": 211.0, "along b": 112.0, "along c": 251.0, "mean": 170.0}, "mean_speed_1e5_m_s": 2.24, "ballistic_conductance_1e15_S_m2": {"(001)": 0.0344, "(100)": 0.0371, "(010)": 0.0562, "(110)": 0.0445, "(101)": 0.0371, "(011)": 0.0494, "(111)": 0.0431}}, "PBEsol": {"rho_lambda_1e-16_ohm_m2": {"along a": 123.0, "along b": 83.1, "along c": 149.0, "mean": 112.0}, "mean_speed_1e5_m_s": 2.11, "ballistic_conductance_1e15_S_m2": {"(001)": 0.0541, "(100)": 0.0618, "(010)": 0.0795, "(110)": 0.0677, "(101)": 0.0618, "(011)": 0.0725, "(111)": 0.0666}}, "LAK": {"rho_lambda_1e-16_ohm_m2": {"along a": 219.0, "along b": 113.0, "along c": 268.0, "mean": 175.0}, "mean_speed_1e5_m_s": 2.29, "ballistic_conductance_1e15_S_m2": {"(001)": 0.0327, "(100)": 0.0358, "(010)": 0.0554, "(110)": 0.0435, "(101)": 0.0357, "(011)": 0.0484, "(111)": 0.042}}, "HSE06": {"rho_lambda_1e-16_ohm_m2": {"along a": 196.0, "along b": 109.0, "along c": 229.0, "mean": 161.0}, "mean_speed_1e5_m_s": 2.75, "ballistic_conductance_1e15_S_m2": {"(001)": 0.0375, "(100)": 0.0401, "(010)": 0.0585, "(110)": 0.047, "(101)": 0.04, "(011)": 0.0519, "(111)": 0.0456}}, "r²SCAN with spin–orbit coupling": {"rho_lambda_1e-16_ohm_m2": {"along a": 212.0, "along b": 113.0, "along c": 257.0, "mean": 172.0}, "mean_speed_1e5_m_s": 2.22, "ballistic_conductance_1e15_S_m2": {"(001)": 0.0337, "(100)": 0.0368, "(010)": 0.0555, "(110)": 0.044, "(101)": 0.0367, "(011)": 0.0487, "(111)": 0.0426}}}, "at_0_K": {"Hall_coefficient_1e-10_m3_C": {"r²SCAN": {"equal_mean_free_paths": {"field along a": 122.0, "field along b": -18.6, "field along c": -222.0, "mean": -39.6}, "equal_relaxation_times": {"field along a": 129.0, "field along b": 90.0, "field along c": -183.0, "mean": 12.2}}, "PBEsol": {"equal_mean_free_paths": {"field along a": 97.3, "field along b": 75.7, "field along c": -84.8, "mean": 29.4}, "equal_relaxation_times": {"field along a": 83.5, "field along b": 90.5, "field along c": -71.2, "mean": 34.3}}, "LAK": {"equal_mean_free_paths": {"field along a": 123.0, "field along b": -22.7, "field along c": -231.0, "mean": -43.4}, "equal_relaxation_times": {"field along a": 138.0, "field along b": 85.9, "field along c": -183.0, "mean": 13.9}}, "HSE06": {"equal_mean_free_paths": {"field along a": 106.0, "field along b": 5.76, "field along c": -186.0, "mean": -24.5}, "equal_relaxation_times": {"field along a": 105.0, "field along b": 67.1, "field along c": -170.0, "mean": 0.469}}, "r²SCAN with spin–orbit coupling": {"equal_mean_free_paths": {"field along a": 124.0, "field along b": -18.4, "field along c": -227.0, "mean": -40.5}, "equal_relaxation_times": {"field along a": 132.0, "field along b": 103.0, "field along c": -184.0, "mean": 17.1}}}, "largest_change_of_a_component_with_finer_meshes_and_sheets_in_r²SCAN": {"equal_mean_free_paths": {"1e-10_m3_C": 0.085, "percent_of_the_largest_component": 0.0}, "equal_relaxation_times": {"1e-10_m3_C": 0.13, "percent_of_the_largest_component": 0.1}}}, "copper_calculated_likewise": {"Hall_coefficient_at_295_K_1e-10_m3_C": {"with_the_phonons'_scattering": {"r²SCAN": -0.399, "PBEsol": -0.389, "RPBE": -0.477}, "equal_mean_free_paths": {"r²SCAN": -0.357, "PBEsol": -0.358, "LAK": -0.35, "HSE06": -0.375}, "equal_relaxation_times": {"r²SCAN": -0.452, "PBEsol": -0.453, "LAK": -0.444, "HSE06": -0.472}}, "transverse_magnetoresistance_at_100_T_nm_percent": {"r²SCAN": 0.027, "PBEsol": 0.027, "LAK": 0.027, "HSE06": 0.028}}, "structure_in_r²SCAN": {"conventional_cell": {"lengths_A": [8.661, 15.0554, 18.3788], "angles_deg": [90.0, 90.0, 90.0]}, "primitive_vectors_A": [[0.0, 7.5277, 9.1894], [4.3305, 0.0, 9.1894], [4.3305, 7.5277, 0.0]], "fractional_sites": [["Li", 0.9172, 0.5828, 0.9172], ["Li", 0.5828, 0.9172, 0.5828], ["Li", 0.3328, 0.6672, 0.3328], ["Li", 0.6672, 0.3328, 0.6672], ["Sr", 0.6261, 0.6261, 0.8739], ["Sr", 0.8739, 0.8739, 0.6261], ["Sr", 0.6239, 0.6239, 0.3761], ["Sr", 0.3761, 0.3761, 0.6239], ["Sr", 0.1284, 0.1284, 0.3716], ["Sr", 0.3716, 0.3716, 0.1284], ["Sr", 0.1216, 0.1216, 0.8784], ["Sr", 0.8784, 0.8784, 0.1216], ["Ge", 0.0838, 0.4162, 0.0838], ["Ge", 0.4162, 0.0838, 0.4162], ["Ge", 0.1662, 0.8338, 0.1662], ["Ge", 0.8338, 0.1662, 0.8338], ["Ge", 0.6714, 0.3338, 0.1625], ["Ge", 0.3338, 0.6714, 0.8323], ["Ge", 0.1625, 0.8323, 0.6714], ["Ge", 0.8323, 0.1625, 0.3338], ["Ge", 0.5786, 0.9162, 0.0875], ["Ge", 0.9162, 0.5786, 0.4177], ["Ge", 0.0875, 0.4177, 0.5786], ["Ge", 0.4177, 0.0875, 0.9162]]}, "notes_on_the_results": {"doubts": ["In r²SCAN, LAK, HSE06 and r²SCAN with spin–orbit coupling its Fermi surface is small, so a slight shift of its bands or slight doping could change these values greatly.", "In r²SCAN its bands' parts of the mean Hall coefficient for equal paths nearly cancel, so unequal scattering could change even its sign.", "In r²SCAN its ρλ differs 2.2-fold between directions, so a polycrystal's Hall coefficient can lie far from this mean."]}, "run_times": ["r²SCAN relaxation of the crystal, with a search for lower electronic states, in our DFT code (24 atoms): 576 s on 32 vCPUs (AMD EPYC).", "r²SCAN Fermi sheets at 295 K, with their orbits in a magnetic field, in our DFT code (24 atoms): 294 s on 16 vCPUs (Intel Xeon).", "r²SCAN Fermi sheets at 0 K, with their orbits in a magnetic field, in our DFT code, 2 runs (24 atoms): 110 to 464 s each on 16 vCPUs (Intel Xeon).", "PBEsol Fermi sheets at 295 K, with their orbits in a magnetic field, in our DFT code (24 atoms): 560 s on 16 vCPUs (Intel Xeon).", "PBEsol Fermi sheets at 0 K, with their orbits in a magnetic field, in our DFT code (24 atoms): 194 s on 16 vCPUs (Intel Xeon).", "LAK Fermi sheets at 295 K, with their orbits in a magnetic field, in our DFT code (24 atoms): 428 s on 16 vCPUs (Intel Xeon).", "LAK Fermi sheets at 0 K, with their orbits in a magnetic field, in our DFT code (24 atoms): 102 s on 16 vCPUs (AMD EPYC).", "HSE06 Fermi sheets at 295 K, with their orbits in a magnetic field, in our DFT code (24 atoms): 755 s on 16 vCPUs (Intel Xeon).", "HSE06 Fermi sheets at 0 K, with their orbits in a magnetic field, in our DFT code (24 atoms): 735 s on 16 vCPUs (Intel Xeon).", "r²SCAN with spin–orbit coupling Fermi sheets at 295 K, with their orbits in a magnetic field, in our DFT code (24 atoms): 647 s on 16 vCPUs (Intel Xeon).", "r²SCAN with spin–orbit coupling Fermi sheets at 0 K, with their orbits in a magnetic field, in our DFT code (24 atoms): 233 s on 16 vCPUs (AMD EPYC)."]}